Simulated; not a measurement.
{"formula": "Pd8GaSb2", "space_group": "Immm", "property": "optical response and colour of a metal", "method": {"name": "r²SCAN", "program": "dft", "known_error": "In our tests on 21 metals, its reflectance near 633 nm missed the measured one by 4 percentage points in the median, but by 19 to 28 in copper, TiN and AuAl₂, and in an earlier test by 38 in VN."}, "notes": ["The spectrum is that of independent particles, without local fields or spin–orbit coupling. The free electrons' damping isn't calculated, but taken as 0.1 eV. The transitions between bands are smeared by 0.1 eV, and their lifetimes, which would smooth peaks and dips, are left out.", "A reflectance is a flat surface's at normal incidence, and the colour is that of its mirror reflection in daylight. They and ε are means over polarisations. The film is free-standing and has that mean ε, and the sunlight is AM1.5G. The sphere is far smaller than the wavelength, and a value for a range is a mean over photon energy.", "The lowest plasmon is taken as the first energy at which ε₁ rises through zero with an ε₂ under 2, or under 5 if that zero is sharp."], "structure": {"cell": {"a": 4.093, "b": 7.483, "c": 11.774}, "sites": [["Pd", "4g", 0, 0.3034, 0], ["Pd", "4i", 0, 0, 0.133], ["Pd", "8l", 0, 0.2341, 0.3385], ["Ga", "2b", 0, 0.5, 0.5], ["Sb", "4j", 0.5, 0, 0.3145]], "relaxed_in": "r²SCAN", "starting_structure": "a calculated one from the Alexandria database"}, "values": {"unscreened_plasma_energy_of_free_electrons_eV": 4.35, "least_unscreened_plasma_energy_over_polarisations_eV": 3.85, "polarisation_of_plasmon_and_onset": "along b", "lowest_plasmon_eV": null, "interband_onset_eV": null, "reflectance_percent": {"450 nm": 54, "550 nm": 58, "633 nm": 61, "650 nm": 61}, "permittivity_at_633_nm": {"ε1": -6.8, "ε2": 19}, "interband_ε2": {"0.5 eV": 47, "0.75 eV": 51, "1 eV": 43, "1.25 eV": 36, "1.5 eV": 27, "2 eV": 18, "3 eV": 9.2, "5 eV": 6.4}, "plasmonic_quality_−ε1/ε2_at_633_nm": 0.36, "colour_CIELAB": {"L*": 81, "a*": 0, "b*": 4, "C*": 4}, "sunlight_absorbed_by_an_opaque_piece_percent": 37, "daylight_through_a_10_nm_film_percent": 26, "width_of_hyperbolic_range_eV": 0.0, "absorption_of_a_small_sphere_in_water_um2_per_um3": {"400 to 700 nm": 20, "700 to 1350 nm": 4.5}, "mean_interband_ε2_from_800_to_2500_nm": 41}, "ground_state": {"method": "r²SCAN", "program": "dft", "energy_above_hull_meV_per_atom": 34, "magnetic_order": "none"}, "notes_on_the_results": {"notes": ["The free electrons' plasma energy is 4.35 eV (3.8 along a, 4.9 along b and 4.2 along c). The plasmon is given for light polarised along b, where the crystal conducts best. That polarisation's ε₁ first rises through zero at 3.99 eV, but with an ε₂ of 8.1 that is too damped to count as a plasmon. That polarisation has no plasmon up to 24 eV.", "For light polarised along b, the ε₂ of the transitions between bands is already over 1 at 0.3 eV, the lowest energy that is looked at, so no onset is given.", "At 633 nm, depending on the polarisation, it reflects 62% along a, 58% along b and 62% along c, a contrast of 4 points.", "The absorption of a small sphere of it in water has no strong, clear peak between 0.5 and 5 eV, but rises to 64 μm² per μm³ by 5 eV. The sphere's plasmon needs ε₁ near −3.5 and a small ε₂.", "From 4.21 eV to 8 eV, the highest that is looked at, ε₁ is negative for one polarisation and positive for another, and that is the widest of several such stretches. But to count as hyperbolic it has to be larger in size than ε₂ in both, and no such range is 0.05 eV wide. Within that stretch it comes nearest at 4.44 eV, where ε is 0.07 + 6.4i along a, −0.94 + 7.3i along b and 0.93 + 6.3i along c."]}, "run_times": {"this_property": ["r²SCAN single point with independent-particle optics (11 atoms, 384 k-points, 96-point k-mesh for the optics, 190 bands, k·p interpolation between the k-points): 2.2 min on 4 vCPUs (Intel Xeon)."]}}